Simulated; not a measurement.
{"formula": "Sr2AlSi3", "space_group": "Imm2", "property": "orbital make-up of the electronic states", "method": {"name": "r²SCAN, with Löwdin's projections of the states", "program": "our DFT code", "known_error": "In our tests on 61 crystals, our DFT code and VASP agreed within 0.05 eV on a centre and 1 point on a share nine times in ten, but another choice of orbitals often changes a share by 10 to 60% of itself, and typically moves a centre by 0.1 eV, or by 0.3 for an early metal's d and 0.7 for a metal's p."}, "notes": ["Our DFT code projects the states on free atoms' orbitals, made orthogonal by Löwdin's method, and our own script averages over energy, so counts and shares are approximate.", "A shell's centre is the mean energy of the middle 80% of its filled states, over all its element's atoms, and its marks are the means around their 10% and 90% points. Its count includes its share of the bonds, so a formally empty shell has one too.", "Energies are from the Fermi level, and states are counted down to −17 eV. A shell may have gaps between its marks, so its centre is a mean and needn't be a level. Weight in a distant band can pull a mark far out, and the centre too.", "Densities of states are of both spins, and are converged to about 5%, except beside narrow peaks and in dips. Those at the Fermi level are averaged over about 0.1 eV, so beside a steep edge they take in its tail.", "The rest of the states lies in shells that aren't named, such as most elements' outer s, or in no orbital, as between the atoms. Most metals' empty p shells aren't projected on, so their neighbours' counts and shares take in part of that weight.", "The empty d shell of Sr is projected on for the shares, and not for the counts.", "The d shell of Sr is wide enough to take in part of the neighbours' states, so its weight at the Fermi level can be too high."], "values": {"filled_shells": {"Al 3p": {"electrons_per_atom": 2.5, "centre_eV": -2.81, "lower_mark_eV": -7.9, "upper_mark_eV": -0.5}, "Si 3p": {"electrons_per_atom": 3.3, "centre_eV": -2.92, "lower_mark_eV": -6.7, "upper_mark_eV": -0.8}}, "states_at_the_fermi_level_per_eV_per_atom": 0.36, "mean_states_per_eV_per_atom_in_ranges_from_the_fermi_level": {"−1.5 to 0 eV": 0.46, "−0.3 to 0 eV": 0.39, "0 to 0.3 eV": 0.31, "0 to 1.5 eV": 0.33}, "shares_at_the_fermi_level_percent": {"Si 3p": 35, "Sr 4d": 33, "Al 3p": 16, "the rest": 16}, "states_at_the_fermi_level_per_eV_per_atom_of_its_element": {"Sr 4d": 0.36, "Al 3p": 0.34, "Si 3p": 0.25}}, "structure": {"cell": {"a": 4.393, "b": 4.449, "c": 14.395}, "sites": [["Sr", "2a", 0, 0, 0], ["Sr", "2b", 0, 0.5, 0.2587], ["Al", "2a", 0, 0, 0.5878], ["Si", "2a", 0, 0, 0.4177], ["Si", "2b", 0, 0.5, 0.6734], ["Si", "2b", 0, 0.5, 0.8366]], "relaxed_in": "r²SCAN", "starting_structure": "a calculated one from the Alexandria database"}, "ground_state": {"method": "r²SCAN", "program": "our DFT code", "energy_above_hull_meV_per_atom": 30, "magnetic_order": "none"}, "notes_on_the_results": {"notes": ["Within 1.5 eV of the Fermi level the density of states, per eV and atom and averaged over about 0.1 eV, is highest (0.53) at −0.70 eV. Within 1.5 eV of the Fermi level it is lowest (0.19) at +0.45 eV."]}, "run_times": {"this_property": ["Our DFT code, r²SCAN single point with density of states, 2 runs (6 atoms, 9×9×9 k-mesh, 16×16×16 k-mesh for the density of states): 19 to 30 s each on 16 vCPUs (AMD EPYC).", "Of these, the runs added for the analysis of the shells (methods run: r²SCAN) used 5.1 vCPU-minutes.", "Of these, the runs added for the analysis of the Fermi level (methods run: r²SCAN) used 8.0 vCPU-minutes.", "A calculation may also rest on runs that weren't added for it."]}}